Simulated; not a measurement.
{"material": "amorphous B₀.₆Ta₀.₄O₁.₉ on monolayer MoSe₂", "family": "amorphous insulators on monolayer channels", "design": {"channel": "MoSe2", "host": "B", "guest": "Ta", "share": 0.4, "nitrogen": 0}, "what": "one periodic stack of amorphous B₀.₆Ta₀.₄O₁.₉ and monolayer MoSe₂, with two interfaces", "formula": "Mo12Ta18B28H8O91Se24", "method": "A stack is periodic, with one perfect trigonal prismatic sheet of 12 formula units between the two faces of a film of the insulator. The film was melted and quenched alone by the learned potential PET-MAD, with every mass set to 25 u, and four hydrogens on each face, which extra anions balance (two H₂O in an oxide). Restraints kept it within 21 Å, the anions apart, and each hydrogen on an anion near its face. That potential, with D3's dispersion, laid the sheet on the film and set the stack's height. Then r²SCAN+rVV10 relaxed its atoms for up to about eight steps at Γ, and r²SCAN at one other k-point lined up the sheet and the film's middle by the potentials at their atoms. The insulator's edges are medians over 6 cells of the glass alone, which PET-MAD quenched and r²SCAN relaxed. They are from PBE0 with 1/ε∞ of exact exchange, in one snapshot of PET-MAD's zero-point and 300 K vibrations. The sheet is cut from the 2H crystal, as r²SCAN+rVV10 relaxes that. Its edges are the free sheet's in HSE06, each moved as spin–orbit coupling moves r²SCAN's. The code is our DFT code, but for the crystal, the spin–orbit shifts and the glass's ε∞, which are VASP's.", "check_against_measurements": {"summary": "This method failed its check, against 20 barriers for holes by photoemission on MoS₂ and WS₂ of one or more layers. A change of insulator was 1.31 eV off (root mean square), where 0.5 was allowed and predicting no change gives 1.28. The values were 1.0 eV off, and the worst, one each of TiO₂ and ZnO, 2.5 eV. Three changes of channel on silica were 0.95 eV off, against 0.57. Six conduction edges by internal photoemission were from 0.4 eV too low to 1.4 eV too high. These figures are from before hydrogen was tethered to the anions in the melt. The channel's gap, which the barrier for electrons subtracts, is unchecked, as are the density, the permittivity and the bonds.", "properties": {}}, "caveats": ["The barriers rest on the dipoles of the film's faces, which the potential and the assumed amount of hydrogen set, and the standard errors leave that out. The potential feels no long-range field, and nothing keeps a film unpolarised. So a stack's barriers are for the film's middle, between faces whose own can differ by 2 eV. An insulator that is grown on a sheet may meet it quite differently, and its screening of the sheet's gap isn't included.", "A stack has a gap if r²SCAN gives it over 0.3 eV at its one k-point. The others are averaged in, and the mean is unsound if they are the majority.", "By our own rule, a cell is partly crystallised if its cations' strongest Bragg peak is over half a perfect crystal's. Glassy ones have 0.15 to 0.4 of it, and some lie between.", "The hybrid's gaps of these glasses can miss those of real films by about 2 eV either way. Silica's is 9.9 eV against a measured 8.9 (Afanas'ev and Stesmans, 2000).", "The quick quench leaves defects in some films, such as molecules of water, or silicon with under four anions."], "this_stack": {"electron_barrier_ev": 1.863, "hole_barrier_ev": 3.102, "r2scan_gap_at_one_k_point_ev": 2.006}, "mean_of_all_stacks": {"electron_barrier_ev": 1.151, "hole_barrier_ev": 3.82, "percent_with_a_gap": 100.0}, "partly_crystallised": false, "strongest_bragg_peak_of_the_cations": 0.2, "closest_pair_across_without_hydrogen": {"atoms": "Se–O", "angstrom": 3.32}, "hydrogens_on_no_anion": 0, "quench_ps": 14.7, "structure_from_learned_potential": {"lattice_angstrom": [[11.46, 0.0, 0.0], [-5.73, 9.924, 0.0], [0.0, 0.0, 27.735]], "sites_fractional": [["Mo", 0.1567, 0.663, 0.056], ["Se", 0.821, 0.3282, 0.9979], ["Se", 0.8239, 0.3294, 0.1162], ["Mo", 0.3232, 0.9968, 0.0563], ["Se", 0.9896, 0.6625, 0.9966], ["Se", 0.991, 0.6636, 0.116], ["Mo", 0.1563, 0.1626, 0.0559], ["Se", 0.8236, 0.83, 0.9966], ["Se", 0.8235, 0.8301, 0.116], ["Mo", 0.3244, 0.4967, 0.0561], ["Se", 0.9895, 0.1627, 0.9963], ["Se", 0.9902, 0.1628, 0.1157], ["Mo", 0.4908, 0.8302, 0.0562], ["Se", 0.1581, 0.4966, 0.9967], ["Se", 0.1573, 0.4967, 0.1157], ["Mo", 0.4902, 0.329, 0.0562], ["Se", 0.1564, 0.996, 0.9964], ["Se", 0.1563, 0.9969, 0.1159], ["Mo", 0.6572, 0.6634, 0.0564], ["Se", 0.324, 0.3296, 0.9964], ["Se", 0.323, 0.3293, 0.1152], ["Mo", 0.8231, 0.9965, 0.0563], ["Se", 0.4913, 0.6636, 0.9964], ["Se", 0.4903, 0.6634, 0.1159], ["Mo", 0.6554, 0.1614, 0.057], ["Se", 0.3238, 0.8301, 0.9965], ["Se", 0.3231, 0.8296, 0.1152], ["Mo", 0.8236, 0.4966, 0.0567], ["Se", 0.4905, 0.1625, 0.9967], ["Se", 0.4889, 0.1627, 0.1163], ["Mo", 0.9902, 0.83, 0.0563], ["Se", 0.6575, 0.4965, 0.9968], ["Se", 0.6561, 0.4959, 0.1159], ["Mo", 0.9904, 0.3292, 0.0563], ["Se", 0.6567, 0.997, 0.9968], ["Se", 0.6564, 0.9954, 0.1163], ["O", 0.7881, 0.4607, 0.6377], ["O", 0.1172, 0.2446, 0.3858], ["B", 0.6527, 0.5599, 0.7348], ["B", 0.9859, 0.0346, 0.8026], ["O", 0.4581, 0.8066, 0.6286], ["B", 0.5886, 0.5126, 0.2396], ["O", 0.4737, 0.5077, 0.2225], ["O", 0.6652, 0.8941, 0.8825], ["O", 0.5522, 0.0057, 0.7166], ["O", 0.4088, 0.9558, 0.5867], ["Ta", 0.1865, 0.3257, 0.4473], ["B", 0.2662, 0.0536, 0.7026], ["Ta", 0.7364, 0.0376, 0.8376], ["O", 0.2102, 0.3839, 0.739], ["B", 0.3064, 0.8062, 0.2765], ["Ta", 0.7248, 0.3508, 0.691], ["O", 0.4428, 0.7173, 0.7297], ["O", 0.6309, 0.6359, 0.7012], ["O", 0.7968, 0.1986, 0.8754], ["O", 0.3485, 0.002, 0.6942], ["O", 0.0149, 0.4834, 0.301], ["O", 0.2803, 0.2721, 0.2353], ["O", 0.0382, 0.1973, 0.2434], ["O", 0.1578, 0.2555, 0.6527], ["O", 0.8893, 0.6297, 0.5785], ["B", 0.5232, 0.1645, 0.3409], ["O", 0.6299, 0.7089, 0.6044], ["Ta", 0.981, 0.848, 0.461], ["O", 0.5672, 0.0784, 0.328], ["O", 0.6477, 0.1365, 0.5411], ["O", 0.3807, 0.5249, 0.6504], ["O", 0.3918, 0.2962, 0.6089], ["Ta", 0.2996, 0.5481, 0.7778], ["B", 0.0883, 0.6206, 0.3089], ["B", 0.1271, 0.1223, 0.5204], ["O", 0.9152, 0.0627, 0.8357], ["O", 0.0566, 0.7448, 0.4971], ["O", 0.5359, 0.9547, 0.4521], ["B", 0.1664, 0.2892, 0.2365], ["O", 0.1831, 0.6929, 0.275], ["O", 0.1779, 0.6127, 0.7531], ["O", 0.8968, 0.9221, 0.4182], ["O", 0.9445, 0.1073, 0.7124], ["Ta", 0.1486, 0.2099, 0.7187], ["O", 0.3131, 0.2573, 0.4461], ["Ta", 0.6101, 0.2716, 0.5206], ["O", 0.825, 0.0646, 0.3332], ["O", 0.7049, 0.6329, 0.2343], ["O", 0.7782, 0.2073, 0.6754], ["O", 0.7818, 0.3694, 0.4831], ["O", 0.1987, 0.464, 0.8329], ["O", 0.0825, 0.1944, 0.4931], ["O", 0.4057, 0.7178, 0.8202], ["Ta", 0.2892, 0.382, 0.6069], ["B", 0.0444, 0.833, 0.7098], ["O", 0.0805, 0.9911, 0.5092], ["B", 0.2865, 0.9442, 0.5952], ["O", 0.7565, 0.918, 0.5154], ["B", 0.3942, 0.8787, 0.4584], ["B", 0.8938, 0.3282, 0.8652], ["O", 0.8233, 0.2431, 0.3767], ["O", 0.5605, 0.0021, 0.8194], ["B", 0.3436, 0.4115, 0.2279], ["B", 0.453, 0.8642, 0.5868], ["O", 0.3849, 0.5213, 0.5545], ["B", 0.8268, 0.1868, 0.3346], ["O", 0.2687, 0.0501, 0.6003], ["O", 0.2128, 0.6135, 0.5451], ["O", 0.8134, 0.7548, 0.4931], ["O", 0.232, 0.4304, 0.2278], ["O", 0.6022, 0.2963, 0.3298], ["B", 0.6601, 0.3773, 0.2912], ["O", 0.3682, 0.8711, 0.2349], ["B", 0.8845, 0.3939, 0.2935], ["B", 0.1826, 0.7322, 0.7477], ["O", 0.8042, 0.1524, 0.4649], ["Ta", 0.4622, 0.8534, 0.7742], ["O", 0.7846, 0.8824, 0.2839], ["O", 0.0548, 0.998, 0.3201], ["O", 0.3291, 0.9526, 0.4564], ["B", 0.3322, 0.1794, 0.5774], ["O", 0.128, 0.9682, 0.7018], ["O", 0.6482, 0.4428, 0.7246], ["Ta", 0.4005, 0.6452, 0.5085], ["O", 0.0807, 0.7431, 0.7252], ["O", 0.1515, 0.0097, 0.4157], ["O", 0.5531, 0.1994, 0.6839], ["O", 0.7095, 0.8852, 0.6864], ["O", 0.9838, 0.4124, 0.8987], ["O", 0.93, 0.5064, 0.402], ["O", 0.0532, 0.3875, 0.4527], ["O", 0.4323, 0.1948, 0.5418], ["O", 0.9929, 0.4801, 0.565], ["Ta", 0.5378, 0.7051, 0.6544], ["O", 0.8542, 0.395, 0.7407], ["B", 0.1143, 0.4834, 0.5622], ["O", 0.0683, 0.6824, 0.3469], ["O", 0.6822, 0.4238, 0.5621], ["B", 0.7149, 0.787, 0.5012], ["Ta", 0.766, 0.0682, 0.7127], ["O", 0.7014, 0.9248, 0.7731], ["B", 0.987, 0.6367, 0.3872], ["O", 0.2225, 0.1981, 0.554], ["B", 0.512, 0.9432, 0.3196], ["O", 0.3018, 0.1825, 0.7139], ["O", 0.5823, 0.7035, 0.4901], ["O", 0.717, 0.6423, 0.7746], ["O", 0.1336, 0.3841, 0.5764], ["B", 0.7339, 0.9474, 0.3085], ["O", 0.4078, 0.1244, 0.3671], ["O", 0.1741, 0.8133, 0.597], ["O", 0.5966, 0.8947, 0.3108], ["O", 0.9647, 0.7268, 0.4109], ["O", 0.4984, 0.8405, 0.5435], ["B", 0.4852, 0.0679, 0.6976], ["O", 0.9101, 0.7911, 0.7013], ["Ta", 0.6698, 0.0161, 0.4994], ["B", 0.7856, 0.5068, 0.5915], ["O", 0.9075, 0.3843, 0.8208], ["Ta", 0.3553, 0.1195, 0.4311], ["O", 0.8449, 0.2577, 0.2923], ["O", 0.3371, 0.7473, 0.4664], ["O", 0.7991, 0.1816, 0.7743], ["O", 0.376, 0.8576, 0.3187], ["O", 0.3209, 0.5055, 0.4601], ["O", 0.1033, 0.1282, 0.7838], ["Ta", 0.7832, 0.8089, 0.7393], ["O", 0.9217, 0.9039, 0.7848], ["B", 0.8552, 0.3207, 0.7785], ["O", 0.5793, 0.4034, 0.2625], ["Ta", 0.0625, 0.6735, 0.5551], ["O", 0.2941, 0.8454, 0.767], ["O", 0.4442, 0.5101, 0.7856], ["O", 0.7954, 0.438, 0.2822], ["Ta", 0.0355, 0.0489, 0.3766], ["Ta", 0.8805, 0.342, 0.4357], ["O", 0.5319, 0.225, 0.4562], ["H", 0.7194, 0.8007, 0.2679], ["H", 0.3171, 0.828, 0.2063], ["H", 0.9781, 0.232, 0.25], ["H", 0.7833, 0.6331, 0.247], ["H", 0.9729, 0.3683, 0.9292], ["H", 0.522, 0.5644, 0.8052], ["H", 0.5699, 0.8293, 0.8818], ["H", 0.1542, 0.489, 0.8568]]}, "structure_after_r2scan": {"lattice_angstrom": [[11.46, 0.0, 0.0], [-5.73, 9.924, 0.0], [0.0, 0.0, 27.735]], "sites_fractional": [["Mo", 0.1173, 0.6818, 0.0707], ["Se", 0.7844, 0.3493, 0.011], ["Se", 0.7852, 0.3494, 0.1307], ["Mo", 0.2849, 0.017, 0.0707], ["Se", 0.9514, 0.6829, 0.0107], ["Se", 0.9515, 0.683, 0.1308], ["Mo", 0.1183, 0.1828, 0.0706], ["Se", 0.7849, 0.8492, 0.0106], ["Se", 0.785, 0.8495, 0.1307], ["Mo", 0.2853, 0.5167, 0.0708], ["Se", 0.9515, 0.1826, 0.0107], ["Se", 0.9513, 0.1825, 0.1303], ["Mo", 0.4523, 0.8495, 0.0707], ["Se", 0.1191, 0.5167, 0.0108], ["Se", 0.1185, 0.516, 0.1309], ["Mo", 0.4517, 0.3489, 0.0706], ["Se", 0.1182, 0.0163, 0.0107], ["Se", 0.1182, 0.0166, 0.1308], ["Mo", 0.6183, 0.683, 0.0707], ["Se", 0.2852, 0.3498, 0.0108], ["Se", 0.2851, 0.3495, 0.1304], ["Mo", 0.7845, 0.0158, 0.0705], ["Se", 0.4519, 0.6829, 0.0107], ["Se", 0.4519, 0.6831, 0.1309], ["Mo", 0.618, 0.1822, 0.0708], ["Se", 0.2848, 0.8495, 0.011], ["Se", 0.2842, 0.8491, 0.1298], ["Mo", 0.7852, 0.5164, 0.0707], ["Se", 0.4518, 0.1826, 0.0107], ["Se", 0.4516, 0.1828, 0.1309], ["Mo", 0.9517, 0.8497, 0.0707], ["Se", 0.6184, 0.5162, 0.0108], ["Se", 0.618, 0.5156, 0.1302], ["Mo", 0.9521, 0.3498, 0.0706], ["Se", 0.6182, 0.0161, 0.0106], ["Se", 0.6185, 0.0159, 0.1308], ["O", 0.8055, 0.4566, 0.6356], ["O", 0.13, 0.2458, 0.3794], ["B", 0.6476, 0.5511, 0.7289], ["B", 0.9874, 0.0235, 0.7957], ["O", 0.4621, 0.8048, 0.6225], ["B", 0.6261, 0.5343, 0.252], ["O", 0.5204, 0.5547, 0.2414], ["O", 0.6693, 0.8738, 0.8782], ["O", 0.5533, 0.9978, 0.7129], ["O", 0.4113, 0.9486, 0.5776], ["Ta", 0.2, 0.3212, 0.441], ["B", 0.2673, 0.0426, 0.6948], ["Ta", 0.7352, 0.0178, 0.8341], ["O", 0.2096, 0.3716, 0.7296], ["B", 0.3305, 0.8091, 0.2785], ["Ta", 0.7256, 0.3434, 0.6879], ["O", 0.438, 0.7054, 0.7231], ["O", 0.6278, 0.6296, 0.6955], ["O", 0.7866, 0.1729, 0.8731], ["O", 0.3507, 0.9915, 0.6874], ["O", 0.0362, 0.4804, 0.2924], ["O", 0.3258, 0.3224, 0.2552], ["O", 0.084, 0.2449, 0.2574], ["O", 0.1584, 0.2437, 0.6454], ["O", 0.8965, 0.6193, 0.5734], ["B", 0.5403, 0.1457, 0.3377], ["O", 0.6278, 0.7003, 0.5982], ["Ta", 0.9934, 0.8465, 0.4524], ["O", 0.5851, 0.0586, 0.3274], ["O", 0.6548, 0.1285, 0.5363], ["O", 0.3776, 0.5199, 0.643], ["O", 0.3953, 0.2899, 0.6041], ["Ta", 0.2988, 0.536, 0.7676], ["B", 0.11, 0.6165, 0.3029], ["B", 0.136, 0.1148, 0.5135], ["O", 0.9162, 0.05, 0.8292], ["O", 0.0612, 0.7377, 0.4909], ["O", 0.5414, 0.9491, 0.4463], ["B", 0.2124, 0.3392, 0.2525], ["O", 0.2089, 0.6958, 0.2715], ["O", 0.1751, 0.6013, 0.7459], ["O", 0.906, 0.9132, 0.4086], ["O", 0.943, 0.094, 0.7069], ["Ta", 0.1471, 0.196, 0.7113], ["O", 0.3261, 0.2541, 0.4389], ["Ta", 0.617, 0.2635, 0.516], ["O", 0.8575, 0.0681, 0.3316], ["O", 0.7527, 0.6409, 0.2449], ["O", 0.7813, 0.2021, 0.6736], ["O", 0.7862, 0.3632, 0.4775], ["O", 0.1951, 0.4459, 0.8218], ["O", 0.0921, 0.1847, 0.4849], ["O", 0.397, 0.7002, 0.8129], ["Ta", 0.2905, 0.3733, 0.6003], ["B", 0.0431, 0.8226, 0.7019], ["O", 0.0896, 0.9829, 0.5033], ["B", 0.2901, 0.9372, 0.5886], ["O", 0.7653, 0.9128, 0.5081], ["B", 0.3997, 0.8714, 0.452], ["B", 0.8811, 0.3054, 0.8659], ["O", 0.8418, 0.2411, 0.3735], ["O", 0.5593, 0.9826, 0.8151], ["B", 0.3888, 0.4609, 0.2462], ["B", 0.4582, 0.8596, 0.5797], ["O", 0.3904, 0.512, 0.5472], ["B", 0.8501, 0.1876, 0.3319], ["O", 0.2737, 0.044, 0.5954], ["O", 0.221, 0.6064, 0.5386], ["O", 0.8226, 0.7511, 0.4837], ["O", 0.2776, 0.4798, 0.2435], ["O", 0.6244, 0.2767, 0.327], ["B", 0.6788, 0.3741, 0.2935], ["O", 0.3882, 0.9056, 0.2437], ["B", 0.9031, 0.3924, 0.29], ["B", 0.1796, 0.721, 0.741], ["O", 0.8095, 0.1471, 0.4601], ["Ta", 0.4574, 0.8408, 0.7693], ["O", 0.8267, 0.8994, 0.2776], ["O", 0.0839, 0.0017, 0.3152], ["O", 0.3321, 0.9433, 0.4498], ["B", 0.3385, 0.1737, 0.5724], ["O", 0.1285, 0.9575, 0.6934], ["O", 0.641, 0.4336, 0.7174], ["Ta", 0.4079, 0.6388, 0.5023], ["O", 0.0789, 0.7325, 0.718], ["O", 0.157, 0.0102, 0.4105], ["O", 0.5551, 0.1913, 0.6789], ["O", 0.7087, 0.8779, 0.6809], ["O", 0.9647, 0.3844, 0.9016], ["O", 0.9468, 0.5026, 0.3978], ["O", 0.0638, 0.3809, 0.4514], ["O", 0.4409, 0.1894, 0.5379], ["O", 0.9986, 0.4712, 0.5552], ["Ta", 0.5375, 0.6986, 0.6483], ["O", 0.8404, 0.3812, 0.742], ["B", 0.12, 0.4747, 0.5538], ["O", 0.0852, 0.6736, 0.3413], ["O", 0.6925, 0.4079, 0.5609], ["B", 0.7244, 0.7826, 0.4931], ["Ta", 0.7657, 0.0593, 0.7094], ["O", 0.7023, 0.9117, 0.7677], ["B", 0.0042, 0.6313, 0.3817], ["O", 0.2307, 0.1921, 0.5472], ["B", 0.5382, 0.9243, 0.3202], ["O", 0.3023, 0.171, 0.7066], ["O", 0.5903, 0.6981, 0.4835], ["O", 0.7176, 0.6337, 0.7679], ["O", 0.1373, 0.3731, 0.5675], ["B", 0.768, 0.9491, 0.3058], ["O", 0.4214, 0.1089, 0.3612], ["O", 0.1792, 0.8066, 0.5908], ["O", 0.6315, 0.8859, 0.3119], ["O", 0.9823, 0.7241, 0.4037], ["O", 0.5063, 0.8349, 0.537], ["B", 0.4875, 0.0594, 0.6926], ["O", 0.9092, 0.7812, 0.6937], ["Ta", 0.6748, 0.0083, 0.4937], ["B", 0.7978, 0.4959, 0.5888], ["O", 0.8948, 0.3654, 0.8219], ["Ta", 0.3621, 0.1109, 0.4238], ["O", 0.8625, 0.2556, 0.2895], ["O", 0.3432, 0.7398, 0.4596], ["O", 0.7979, 0.1677, 0.772], ["O", 0.4046, 0.8288, 0.3197], ["O", 0.3318, 0.5026, 0.4524], ["O", 0.1057, 0.1174, 0.7767], ["Ta", 0.7845, 0.8007, 0.733], ["O", 0.9245, 0.8925, 0.7782], ["B", 0.8456, 0.3053, 0.7787], ["O", 0.5995, 0.4144, 0.2715], ["Ta", 0.0689, 0.6667, 0.5484], ["O", 0.2905, 0.834, 0.7611], ["O", 0.4459, 0.4993, 0.7761], ["O", 0.8147, 0.4392, 0.2829], ["Ta", 0.0411, 0.0499, 0.3678], ["Ta", 0.8937, 0.3387, 0.4328], ["O", 0.5347, 0.2118, 0.4515], ["H", 0.7698, 0.8094, 0.2649], ["H", 0.3335, 0.8848, 0.215], ["H", 0.0183, 0.2746, 0.2586], ["H", 0.8216, 0.6191, 0.2535], ["H", 0.957, 0.3353, 0.9307], ["H", 0.513, 0.541, 0.801], ["H", 0.5756, 0.8053, 0.8813], ["H", 0.1664, 0.4775, 0.849]]}, "definitions": "The barrier for holes is the channel's valence edge less the insulator's, and that for electrons is the insulator's conduction edge less the channel's. By our own rule, the glass's valence edge passes over one filled level for every 20 anions, which in oxides usually puts it 0.2 to 0.7 eV under the highest, and with nitrogen can put it further. Its conduction edge passes over up to as many empty levels that are spread over fewer than ten atoms.", "run_times": ["r²SCAN and HSE06 on the channel in our DFT code, 2 runs (3 to 12 atoms): 10 to 58 s each on 16 vCPUs (AMD EPYC).", "melt, quench and vibrations of the glass with PET-MAD, 6 runs (116 atoms): 1,143 to 2,749 s each on 4 vCPUs (AMD EPYC, Intel Xeon).", "r²SCAN relaxation of the glass in our DFT code, 6 runs (116 atoms): 215 to 746 s each on 16 vCPUs (AMD EPYC, Intel Xeon).", "levels of the glass in our DFT code, once with HSE06 and twice with dielectric-dependent PBE0, 6 runs (116 atoms): 225 to 488 s each on 16 vCPUs (AMD EPYC, Intel Xeon).", "melt and quench of the film with PET-MAD, 16 runs (145 atoms): 2,550 to 3,404 s each on 4 vCPUs (AMD EPYC).", "relaxation of the sheet on the film with PET-MAD and D3, 16 runs (181 atoms): 403 to 692 s each on 4 vCPUs (AMD EPYC).", "r²SCAN+rVV10 relaxation of the stack in our DFT code, 16 runs (181 atoms): 81 to 337 s each on 16 vCPUs (AMD EPYC, Intel Xeon)."]}